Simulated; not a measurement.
{"formula": "Ti4TaPt5", "space_group": "P4/mmm", "property": "altermagnetism and spin splitting", "method": {"name": "r²SCAN", "program": "dft", "known_error": "Its classing of a given order agreed with a second analysis for all 137 antiferromagnets in our tests, so it is as sure as the calculated order and structure."}, "notes": ["In the calculated order, spins are parallel out to 2.81 Å, and opposed in all of the Ti1–Ti2 pairs at 3.88 Å and in all of the Ti2–Ti2 pairs at 3.88 Å. An element's sites are numbered as they come in the structure. The real crystal's pattern can be another.", "The values leave out spin–orbit coupling.", "The remaining notes are on the crystal's structure and ground state.", "r²SCAN can give a metal moments that are too large, or that the real one lacks, and can choose the wrong order."], "caution": "The crystal's structure or ground state is in some doubt; see the notes after the results.", "values": {"is_altermagnet": false, "largest_spin_moment_within_a_sphere_μB": 0.62}, "structure": {"cell": {"a": 2.811, "c": 19.633}, "sites": [["Ti", "2g", 0, 0, 0.2033], ["Ti", "2g", 0, 0, 0.4011], ["Ta", "1a", 0, 0, 0], ["Pt", "1d", 0.5, 0.5, 0.5], ["Pt", "2h", 0.5, 0.5, 0.1035], ["Pt", "2h", 0.5, 0.5, 0.3025]], "relaxed_in": "r²SCAN", "starting_structure": "a calculated one from the Alexandria database"}, "ground_state": {"method": "r²SCAN", "program": "dft", "energy_above_hull_meV_per_atom": 14, "magnetic_order": "antiferromagnetic", "kind_of_order_is_decided_in_this_method": false}, "notes_on_the_results": {"notes": ["It isn't an altermagnet, since a translation takes one spin's atoms to the other's, which makes the two spins' bands the same at every k-point. None of the orders that were searched is one.", "The remaining notes are on the crystal's structure and ground state.", "The magnetic order is undecided, since the lowest states are too close to rank with confidence."]}}